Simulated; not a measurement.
{"formula": "Ca5(BO3)3F", "space_group": "Cm", "property": "point defect", "of": {"defect": "B vacancy", "site_is_one_of": [["B", "2a", 0.3542, 0, 0.6758], ["B", "4b", 0.4194, 0.304, 0.0495]]}, "method": {"name": "HSE06 supercell at one k-point, with the atoms held where r²SCAN left them after a search in PBEsol, and corrected for its size", "program": "VASP 6.6.1, with our DFT code for the band gap and the permittivities, and pydefect 0.10.1 for the correction"}, "notes": ["Charges from +3 to −3 were calculated, in a supercell of 72 atoms whose images lie 9.7 Å apart. There, at one mean-value k-point, away from Γ, VASP relaxed 40 defect structures with PBEsol, and then, with r²SCAN, the best at each charge that the defect held. A relaxation stops, often at its first step in the second functional, once it is predicted to gain under 4 meV more in the first or 8 meV in the second, and that gain is counted. One that runs out of steps may have up to 50 meV left. The size correction (after Kumagai and Oba) uses a static permittivity of 7.2 to 14.9 by axis.", "VASP then ran HSE06 on six of the defect's structures and on the perfect cell, with the atoms held. Those are the states that were stable in r²SCAN or might become so, and the hybrid hasn't tested any other charge. The valence-band top is the perfect cell's highest level, moved by r²SCAN's step from its k-point to the true top, and the gap of 6.0 eV is HSE06's by our DFT code.", "Only the nearest neighbours are listed, so longer bonds may be left out.", "The remaining notes are on the crystal's structure and ground state.", "The gap in r²SCAN is typically 20 to 30% too narrow, by our tests."], "caution": "Some of these results are doubtful; see the notes after them.", "structure": {"cell": {"a": 8.122, "b": 16.041, "c": 3.534, "beta": 100.77}, "sites": [["Ca", "2a", 0, 0, 0], ["Ca", "4b", 0.112, 0.3824, 0.2933], ["Ca", "4b", 0.235, 0.1783, 0.6357], ["B", "2a", 0.3542, 0, 0.6758], ["B", "4b", 0.4194, 0.304, 0.0495], ["O", "2a", 0.1822, 0, 0.5869], ["O", "4b", 0.0569, 0.1453, 0.06], ["O", "4b", 0.2639, 0.3272, 0.8476], ["O", "4b", 0.4321, 0.2282, 0.2368], ["O", "4b", 0.4413, 0.0742, 0.7212], ["F", "2a", 0.7952, 0, 0.3928]], "relaxed_in": "r²SCAN", "starting_structure": "a measured one from the Crystallography Open Database"}, "values": {"host_band_gap_eV": 6.04, "stable_charges": null, "transition_levels": [{"charges": "+2/+1", "above_valence_band_eV": 0.55, "below_conduction_band_eV": 5.49}, {"charges": "+1/-1", "above_valence_band_eV": null, "below_conduction_band_eV": null}, {"charges": "-1/-3", "above_valence_band_eV": null, "below_conduction_band_eV": null}]}, "ground_state": {"method": "r²SCAN", "program": "our DFT code", "energy_above_hull_meV_per_atom": 4, "magnetic_order": "none"}, "notes_on_the_results": {"notes": ["A hybrid can put a charge's structures and spins in another order than r²SCAN does, and tends to favour bonds between anions. So any other one that r²SCAN had relaxed was to be repeated too, if by r²SCAN's differences of energy it would come within 0.2 eV of being stable in HSE06, within 0.5 eV at a charge that HSE06 hadn't yet run, or within 0.8 eV where it has more such bonds than r²SCAN's choice. None came so near.", "The level (+2/+1) lies 0.55 eV above the valence-band top and 5.49 eV below the conduction-band bottom. A charge between −1 and −3 may be stable too.", "At a charge of −3, its 3 nearest O (at first 1.38 Å away) move about 0.35 Å outwards. At a charge of −1, its 3 nearest O (at first 1.38 Å away) move by up to 0.3 Å outwards and 0.1 Å inwards, and two O have formed a bond of 1.48 Å. At a charge of +1, one O atom nearby moves 1.0 Å, into the empty site, and then has 2 O at 1.45 Å. At a charge of +2, with one unpaired electron and 98% of the atoms' spin on three O, one O atom nearby moves 1.1 Å, into the empty site, and then has 2 O at 1.35 Å.", "At a charge of +2, HSE06 leaves a force of 1.0 eV/Å, net of any in the perfect cell, on an atom, so that state might gain up to some tenths of an eV by relaxing.", "It didn't settle on every site, so a lower one may have been missed. At a charge of −1 or above, the vacancy's holes can bond the anions around it in many ways. So further starting structures brought those anions together, or moved one towards the empty site. The most promising new structures, if any, were also relaxed in r²SCAN, and count where it finds them clearly lower. A still lower one isn't ruled out.", "In the study in r²SCAN, the last hole at a charge of +2 is bound hardly more deeply, if at all, than one that traps itself in the perfect crystal, which gains 1.04 eV with its self-interaction avoided. So it may belong or pass to the host, and that charge may not be stable. HSE06 often makes so wide a gap too narrow, by a few tenths of an eV or, in the widest, by over 2 eV, so levels may lie further from one edge or both than is given, and one just inside the true gap may be missed.", "At some charges this defect may have a lower structure than the one that is described here, on this site or another. So the values that this is likeliest to change aren't given, and the others are for the structures that were found."], "on_the_method": {"known_error": "This sort of defect wasn't checked systematically, but donors' levels deeper than 0.1 eV were 0.3 eV from measured ones on average, and anion vacancies' 0.5 eV."}}, "run_times": {"this_property": ["Our DFT code, r²SCAN single point (18 atoms, 48 k-points): 20 s on 4 vCPUs (Intel Xeon).", "Our DFT code, HSE06 single point with band energies (18 atoms, 24 k-points, bands at 1 k-point): 33 s on 16 vCPUs (AMD EPYC).", "Our DFT code, r²SCAN single point with band energies (18 atoms, 81 k-points, bands at 4 k-points): 35 s on 4 vCPUs (Intel Xeon).", "Our DFT code, r²SCAN DFPT Γ-point phonons, permittivity and Born charges with their ground state (18 atoms, 48 k-points, further k-points of its own for the field's response): 5 s on one H100 GPU.", "pydefect, finite-size charge corrections, 46 runs: 2 to 3 s each on 4 vCPUs, summing to 1.8 min.", "Its runs, timed or not, include those on the perfect crystal, and the semilocal search for the defect's structures."]}}